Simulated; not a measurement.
{"formula": "CaAg2ZnIn", "space_group": "Imm2", "property": "electric field gradients and quadrupole couplings", "method": {"name": "r²SCAN", "program": "dft", "known_error": "In our tests on 74 crystals, 83 quadrupole couplings of various elements lay typically 10% from the measured ones, and within 25% four times in five, though small ones can be far off."}, "notes": ["The gradients are for atoms at rest. Vzz is the tensor's principal value of largest size. A coupling is the size of eQVzz/h, for the isotope's tabulated quadrupole moment Q (Stone, IAEA, INDC(NDS)-0833, 2021). A site's number counts its element's sites in the structure's order.", "Spin–orbit coupling is left out, which can move the gradients at and beside In. In our tests it moved some heavy elements' by next to nothing, and Bi's in Bi₂Se₃ by over half."], "caution": "Some of these results are doubtful; see the notes after them.", "structure": {"cell": {"a": 3.972, "b": 4.486, "c": 12.224}, "sites": [["Ca", "2a", 0, 0, 0], ["Ag", "2a", 0, 0, 0.392], ["Ag", "2b", 0, 0.5, 0.7197], ["Zn", "2a", 0, 0, 0.5991], ["In", "2b", 0, 0.5, 0.2538]], "relaxed_in": "r²SCAN", "starting_structure": "a calculated one from the Alexandria database"}, "values": {"sites": {"Ca": {"Vzz_1e21_V_per_m2": 1.3, "asymmetry": 0.87, "isotope": "43Ca", "quadrupole_coupling_size_MHz": 1.28, "highest_NQR_line_MHz": 0.252}, "Ag1": {"Vzz_1e21_V_per_m2": 8.88, "asymmetry": 0.57}, "Ag2": {"Vzz_1e21_V_per_m2": -3.52, "asymmetry": 0.27}, "Zn": {"Vzz_1e21_V_per_m2": 3.56, "asymmetry": 0.8, "isotope": "67Zn", "quadrupole_coupling_size_MHz": 10.5, "highest_NQR_line_MHz": 2.87}, "In": {"Vzz_1e21_V_per_m2": 7.51, "asymmetry": 0.65, "Vzz_axis": "along a", "isotope": "115In", "quadrupole_coupling_size_MHz": 140, "highest_NQR_line_MHz": 22.5}}}, "ground_state": {"method": "r²SCAN", "program": "dft", "energy_above_hull_meV_per_atom": 68, "magnetic_order": "none"}, "notes_on_the_results": {"notes": ["By Löwdin's projections, In's p orbital along the axis of Vzz holds 0.83 electrons, and the two across it 1.00 each on average. These counts move charge from anions to cations, so they compare only between sites with like neighbours, and to about 0.03 electron. In our tests an imbalance of under 0.2 electron followed the gradient poorly.", "At Ca, Ag1, Ag2 and Zn, a coarser mesh of k-points may change the gradient by up to a quarter, or by 0.04 × 10²¹ V/m² where it is small.", "Where the asymmetry is near 1, Vzz's sign and axis say little."]}, "run_times": {"this_property": ["r²SCAN single point with electric field gradients (5 atoms, 3,840 k-points): 26 s on 16 vCPUs (AMD EPYC).", "r²SCAN single point with electric field gradients (5 atoms, 1,920 k-points): 41 s on 4 vCPUs (AMD EPYC).", "r²SCAN single point (5 atoms, 784 k-points): 34 s on 4 vCPUs (AMD EPYC).", "Together these used 12 vCPU-minutes."]}}